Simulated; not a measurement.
{"fragment": "Ir(CH2CHCH2)2(CH2CCH2)", "formula": "IrC9H14", "face": "Ir(111)", "about": "Part of a network of reactions for the thermal atomic layer deposition of Ir on itself. The slab was cut from the crystal at rev-vdW-DF2's lattice (a = 3.859 Å), and is 11.1 Å thick, with its lowest 67% of atoms held. In rev-vdW-DF2's tests of this slab with Cl, CO and an adatom, a finer k-mesh than the energies' moved an energy of adsorption by up to 0.02 eV (1.0%), a wider cell (where the site was the same) by 0.05 eV (2.3%), and more held layers by 0.06 eV (2.9%), where the percentages are of those energies' mean size.", "method": "Plane-wave PAW DFT. rev-vdW-DF2 made the structures and vibrations, from starts that learned potentials proposed, and r²SCAN+rVV10, optB88-vdW and RPBE are single points on those structures. optB88-vdW is close kin to rev-vdW-DF2, so their agreement shows little, and RPBE has no dispersion, so it binds large fragments too weakly. A star marks what is adsorbed. Each fragment is alone in its cell on a clean face, where a film that grows is crowded and rough. Energies are electronic, with no zero-point energy unless they say so. The slab is Ir150, with its lowest 100 atoms held, in a cell of 1.61 nm² by 30 Å, with a dipole correction. Its k-mesh is 2×2 shifted for structures and 3×3 shifted for energies, which are extrapolated from a Gaussian smearing of 0.2 eV. Each energy had a search for lower electronic states. rev-vdW-DF2's also tested for a magnet, and the other methods have spin only where it found one. Free molecules and solids were relaxed in rev-vdW-DF2 too, in cells and meshes of their own, and each method has one cutoff for them and the slab. Atoms count as bonded within 1.22 times the sum of their covalent radii plus 0.1 Å, and hollows of different stacking aren't told apart. Wavenumbers are with the slab held still, so by the reduced mass the stretch of a bond to one of its atoms is too low, by up to about half where that atom is much the lighter.", "search": "The learned potential PET-MAD relaxed 112 starts, which were made by docking it at random sites. It then tried 96 changes to the lowest. Another learned potential relaxed 144 more starts. DFT relaxed 4 of the proposed structures.", "known_errors": ["Against 9 binding energies of H, O and small molecules on Ru, Rh and Ir, derived from measurements, the mean absolute error was 0.33 eV (29% of the mean size) in rev-vdW-DF2, 0.49 (43%) in r²SCAN+rVV10, 0.33 (29%) in optB88-vdW and 0.29 (25%) in RPBE. In rev-vdW-DF2, all of them were too strong. RPBE's error is mostly that of NH₃ and two alkanes, which it binds too weakly or not at all. In rev-vdW-DF2, 7 differences between them of over 0.2 eV (0.61 on average) were 25% off, and 100% had the right sign. So rev-vdW-DF2 missed our pass mark (0.2 eV and 25%, with differences under 50% off and 85% right in sign). Trends between faces are barely tested. No measured case had a halogen, a precursor or a large ligand, or was on Mo or a compound.", "In all 26 whole reactions that were checked against tabulated enthalpies (of metal halides, carbonyls and RuO₄), all four methods put the way from the gaseous precursor to the film too far uphill, by a mean 1.6 to 1.9 eV a molecule (47% to 57% of the mean size). Their spread doesn't show this error, and how it's shared among the steps is unknown.", "A random 75 early fragments were searched again, about three times as hard and from another seed. In rev-vdW-DF2 that found a state over 0.1 eV lower (3% of a mean formation energy) in 6 of them, by at most 0.8 eV. The larger ones among them had had about 50 to 65 starts on PET-MAD, where later ones have 112."], "first_starts_that_became_something_else_on_PET-MAD": {"Ir(CH2CHCH2)2(CH2CCH)* + H*": 4, "Ir(CH2CHCH2)(CH2CCH2)(CH2CHCH)* + H*": 4, "Ir(CH2CHCH2)(CH2CCH2)2* + H*": 3, "IrH(CH2CHCH2)(CH2CCH2)(CH2CHCH)*": 2, "others": 3}, "formation_energy_eV": {"reaction": "Ir(solid) + 9 CH4(g) → Ir(CH2CHCH2)2(CH2CCH2)* + 11 H2(g)", "rev-vdW-DF2": 6.98, "r²SCAN+rVV10": 7.49, "optB88-vdW": 6.99, "RPBE": 10.57, "range": "3.59 eV, 45% of their mean size (0.51 eV without RPBE)", "signs": "agree"}, "in_rev-vdW-DF2": {"bonded": "Ir to 3 Ir; C to 1 Ir (×5)", "bonds_to_the_slab_Å": {"Ir1–Ir(s)": [2.59, 2.65, 2.69], "C2–Ir(s)": [2.15], "C10–Ir(s)": [2.14], "C18–Ir(s)": [2.12], "C21–Ir(s)": [2.26], "C22–Ir(s)": [2.17]}, "own_bonds_Å": {"Ir1–C5": 2.19, "C2–C5": 1.5, "Ir1–C7": 2.15, "C5–C7": 1.43, "Ir1–C13": 2.19, "C10–C13": 1.49, "Ir1–C15": 2.15, "C13–C15": 1.43, "Ir1–C21": 2.19, "C18–C21": 1.47, "C21–C22": 1.48}, "bader_charge_e": -0.18, "bader_charges_e": {"Ir1": 0.41, "C2": -0.1, "C5": -0.08, "C7": -0.1, "C10": -0.1, "C13": -0.05, "C15": -0.1, "C18": -0.1, "C21": -0.21, "C22": -0.1}, "work_function_eV": {"clean": 5.75, "with_it": 4.81}, "d_band_centre_of_the_bonded_atoms_when_clean_eV": -2.13, "largest_move_of_a_slab_atom_Å": 0.15, "wavenumbers_cm-1": "67 77 101 116 123 145 162 175 207 228 257 265 332 348 358 403 409 442 451 461 466 531 536 546 677 681 715 748 768 815 864 870 884 900 940 945 955 971 980 995 1005 1044 1053 1063 1104 1143 1154 1171 1186 1201 1341 1348 1385 1390 1399 1426 1443 1452 2921 2930 2938 2969 2979 2983 2995 3003 3004 3011 3018 3081 3083 3084", "poses_and_their_eV_above_it_on_the_structures_mesh": [["Ir to 3 Ir; C to 1 Ir (×5)", 0.0], ["Ir to 3 Ir; C to 1 Ir (×4)", 0.4], ["Ir to 4 Ir; C to 1 Ir (×6)", 0.46], ["Ir to 3 Ir; C to 1 Ir (×4)", 0.53]], "structure_Å": "Ir1 0.00 0.00 2.13; C2 -2.81 1.60 2.30; H3 -2.82 2.67 2.55; H4 -3.79 1.17 2.53; C5 -1.75 0.90 3.10; H6 -2.16 0.12 3.77; C7 -0.55 1.55 3.51; H8 -0.35 2.55 3.09; H9 -0.13 1.39 4.50; C10 0.11 -3.13 2.27; H11 1.17 -3.26 2.53; H12 -0.44 -4.05 2.55; C13 -0.48 -1.97 2.97; H14 -1.58 -1.99 3.07; C15 0.26 -1.19 3.91; H16 -0.27 -0.75 4.77; H17 1.30 -1.45 4.11; C18 2.55 1.56 2.17; H19 1.79 2.27 2.49; H20 3.51 1.71 2.69; C21 2.18 0.15 1.95; C22 3.32 -0.78 2.15; H23 3.04 -1.80 2.42; H24 4.13 -0.40 2.79; Ir(s) -1.41 -0.73 0.01; Ir(s) 1.35 -0.71 0.04; Ir(s) -0.03 1.68 0.03; Ir(s) -2.75 1.64 0.15; Ir(s) -0.01 -3.11 0.13; Ir(s) 2.74 1.69 0.06; Ir(s) 4.09 -0.76 0.11"}, "run_times": ["a search for a fragment's poses with the learned potential PET-MAD (174 atoms): 1,756 s on 16 vCPUs (AMD EPYC).", "relaxations with a learned potential, and not DFT (174 atoms): 45 s on one shared H100.", "rev-vdW-DF2 relaxation of a slab, 5 runs (150 to 174 atoms): 177 to 1,289 s each on 16 vCPUs (AMD EPYC).", "a run of the DFT code that needed more memory, 2 runs (150 to 174 atoms): 260 to 346 s each on 16 vCPUs (AMD EPYC).", "rev-vdW-DF2 single point on a slab, with a search for lower electronic states, 2 runs (150 to 174 atoms): 962 to 1,106 s each on 32 vCPUs (AMD EPYC, Intel Xeon).", "r²SCAN+rVV10 single point on a slab, with a search for lower electronic states, 2 runs (150 to 174 atoms): 475 to 963 s each on 16 vCPUs (AMD EPYC).", "optB88-vdW single point on a slab, with a search for lower electronic states, 2 runs (150 to 174 atoms): 189 to 411 s each on 16 vCPUs (AMD EPYC).", "RPBE single point on a slab, with a search for lower electronic states, 2 runs (150 to 174 atoms): 123 to 310 s each on 16 vCPUs (AMD EPYC).", "rev-vdW-DF2 single point on a slab, with a search for lower electronic states (150 atoms): 111 s on 16 vCPUs (AMD EPYC).", "rev-vdW-DF2 force constants of an adsorbate by finite differences in the DFT code, 4 runs (174 atoms): 2,565 to 3,373 s each on 16 vCPUs (AMD EPYC)."]}